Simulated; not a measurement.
{"material": "amorphous Si₅₅B₄₅ oxide", "family": "silicate glasses and oxynitrides", "design": {"base": "B", "second": "Si", "second_percent": 55, "third": null, "third_percent": 0, "fourth": null, "fourth_percent": 0, "nitrogen": 0}, "nominal_atomic_percent": {"B": 16.22, "O": 63.96, "Si": 19.82}, "method": "One cell of this glass, which learned potentials quenched from the melt and DFT then relaxed. One cell's values scatter about the glass's. Springs kept the hot anions from pairing. So fast a quench leaves more disorder than a real glass has, and the composition may really crystallise or unmix. VASP then calculated the cells in r²SCAN+rVV10 at one k-point, without spin. A cell counts as relaxed if no force is over 0.15 eV/Å. A learned potential proposes how the ions follow a strain or a field, and directions in which it slides are pinned. That can leave one cell's modulus a fifth too high. The moduli are Voigt's averages, an upper bound. Neighbours are counted within 1.32 times the cation's usual distance to its three nearest anions, and their means are over the cations. The mean bond length averages each kind of bond's median. The formation energy is from the elements' crystals and molecules, whose runs had their own cutoff and k-meshes, with no correction. The electrons' responses are plain r²SCAN's. The spectrum is of independent electrons on a finer mesh, with the empty bands raised by HSE06's shift. Tauc's line is fitted where α is 30,000 to 200,000 per cm, and no gap is given where it ends well below the cells' lowest transitions. The index is at 633 nm, from ε∞ in a finite field, with that spectrum's dispersion.", "check_against_measurements": {"summary": "Against measurements on dense films and bulk glasses of oxides and oxynitrides, this method's mean error, and its root-mean-square error in a change, were: density 1% low and 5% (45 cases); Young's modulus 18% low and 21% (29 cases); index 1% high and 3% (34 cases); dielectric constant κ 3% low and 37% (76 cases); Tauc gap 13% low and 23% (31 cases, and 1 with no value). Over amorphous materials of all sorts, they were 1% high and 2% for 50 bond lengths, and 1% high and 13% for 53 coordination numbers. No formation energy or thermal conductivity was compared.", "properties": {"density": {"bar": "met", "least_change_taken_as_resolved": "12%"}, "Young's modulus": {"bar": "missed, with an error in a change of 21% (23% among films), against a bar of 11% and 64% for predicting no change", "least_change_taken_as_resolved": "26%"}, "refractive index": {"bar": "missed, with an error in a change of 4.1% among films, against a bar of 3.5% and 19% for predicting no change", "least_change_taken_as_resolved": "7%"}, "dielectric constant κ": {"bar": "missed, with an error in a change of 37% (45% among films), against a bar of 15% and 90% for predicting no change", "least_change_taken_as_resolved": "57%"}, "Tauc gap": {"bar": "missed, with an error in a change of 23%, against a bar of 9% and 39% for predicting no change", "least_change_taken_as_resolved": "26%"}, "mean bond length": {"bar": "missed, with an error in a change of 2.7% among films, against a bar of 2% and 22% for predicting no change", "least_change_taken_as_resolved": "4%"}, "mean coordination number": {"bar": "missed, with an error in a change of 13% (15% among films), against a bar of 10% and 69% for predicting no change", "least_change_taken_as_resolved": "17%"}}}, "atoms_in_the_cell": {"B": 16, "O": 62, "Si": 19}, "density_g_per_cm3": 2.2, "youngs_modulus_gpa": 48.992, "mean_coordination": 3.514, "mean_bond_length_angstrom": 1.524, "formation_energy_ev_per_atom": -2.76, "static_dielectric_constant": 3.917, "refractive_index": 1.49, "tauc_gap_ev": 8.204, "bulk_modulus_gpa": 25.782, "shear_modulus_gpa": 20.702, "electronic_dielectric_constant": 2.198, "hse06_gap_between_levels_at_gamma_ev": 7.476, "failures": [], "structure_from_the_learned_potential": {"cubic_cell_side_angstrom": 10.888, "positions_angstrom": {"B": [[1.568, 7.356, 5.725], [10.772, 9.497, 2.27], [2.636, 5.74, 1.397], [5.659, 6.35, 1.832], [9.636, 0.045, 8.096], [10.045, 0.901, 2.924], [0.273, 6.551, 9.515], [3.476, 10.24, 7.79], [5.383, 5.51, 8.402], [1.08, 10.474, 8.057], [1.592, 9.022, 3.854], [2.498, 1.652, 1.451], [6.355, 10.382, 10.833], [3.398, 2.655, 8.296], [7.773, 8.895, 6.292], [9.572, 5.093, 3.086]], "O": [[0.249, 7.027, 5.803], [10.073, 10.661, 2.154], [3.269, 5.331, 0.238], [6.684, 9.954, 9.571], [4.972, 8.244, 5.1], [2.481, 4.871, 2.439], [1.518, 2.621, 1.552], [4.507, 10.046, 6.953], [10.571, 6.952, 8.352], [7.267, 2.232, 9.627], [6.921, 6.616, 4.26], [4.544, 2.285, 8.103], [1.303, 3.153, 4.083], [9.209, 3.837, 0.525], [6.846, 9.83, 5.877], [2.637, 1.031, 0.25], [1.148, 7.43, 10.042], [2.474, 6.74, 6.536], [2.141, 3.041, 8.42], [4.724, 10.766, 4.39], [3.721, 10.497, 9.112], [4.881, 6.923, 2.805], [3.32, 1.307, 2.509], [9.317, 10.153, 9.168], [9.366, 1.967, 2.446], [2.48, 9.833, 3.188], [7.949, 8.589, 7.646], [6.452, 5.758, 7.584], [10.714, 0.962, 4.124], [5.479, 5.042, 1.506], [2.121, 6.993, 1.542], [0.207, 8.827, 1.133], [8.322, 8.186, 10.516], [2.182, 10.153, 7.311], [8.544, 8.29, 5.316], [0.713, 2.281, 6.365], [10.789, 10.693, 7.408], [8.776, 1.025, 7.679], [2.359, 0.886, 4.915], [6.74, 9.693, 1.063], [8.923, 5.773, 6.653], [6.547, 7.034, 1.083], [0.352, 4.732, 7.241], [0.031, 5.327, 10.103], [7.802, 3.474, 7.37], [10.775, 4.661, 2.569], [8.432, 4.351, 2.889], [8.46, 5.213, 9.222], [4.148, 5.425, 7.86], [9.499, 6.279, 3.749], [7.064, 2.573, 1.331], [5.539, 5.381, 9.743], [5.68, 0.654, 0.132], [9.758, 2.99, 9.069], [8.315, 8.214, 2.538], [4.562, 5.693, 5.171], [1.159, 10.643, 9.411], [0.287, 8.997, 3.486], [4.909, 3.096, 10.806], [2.071, 8.27, 4.868], [2.645, 9.265, 0.268], [2.666, 4.151, 6.156]], "Si": [[6.235, 2.152, 10.878], [2.563, 10.596, 10.241], [7.901, 5.064, 7.698], [4.763, 4.691, 0.102], [1.54, 8.121, 0.545], [10.465, 6.131, 6.969], [8.051, 9.15, 9.197], [3.51, 5.516, 6.377], [8.328, 7.38, 3.975], [1.271, 3.826, 2.641], [9.622, 4.347, 9.966], [8.359, 2.384, 8.437], [1.014, 1.773, 4.858], [5.323, 6.87, 4.363], [5.251, 9.761, 5.568], [3.282, 0.25, 3.742], [8.493, 3.146, 1.786], [7.548, 8.289, 1.087], [1.418, 3.572, 7.016]]}}, "structure_relaxed_by_dft": {"cubic_cell_side_angstrom": 10.863, "positions_angstrom": {"B": [[1.58, 7.355, 5.696], [10.7, 9.461, 2.257], [2.649, 5.765, 1.479], [5.684, 6.306, 1.85], [9.592, 0.055, 8.055], [10.003, 0.883, 2.95], [0.285, 6.513, 9.512], [3.471, 10.214, 7.758], [5.356, 5.515, 8.41], [1.066, 10.45, 8.018], [1.557, 9.029, 3.842], [2.524, 1.681, 1.428], [6.323, 10.326, 10.788], [3.363, 2.646, 8.326], [7.785, 8.89, 6.256], [9.551, 5.095, 3.039]], "O": [[0.257, 7.044, 5.81], [10.007, 10.635, 2.15], [3.278, 5.332, 0.322], [6.649, 9.887, 9.527], [4.956, 8.205, 5.102], [2.475, 4.902, 2.528], [1.556, 2.661, 1.549], [4.507, 10.027, 6.924], [10.55, 6.936, 8.359], [7.225, 2.218, 9.576], [6.934, 6.633, 4.244], [4.497, 2.247, 8.125], [1.201, 3.164, 4.085], [9.209, 3.745, 0.501], [6.84, 9.801, 5.838], [2.635, 1.058, 0.224], [1.178, 7.37, 10.051], [2.493, 6.702, 6.469], [2.115, 3.06, 8.436], [4.716, 10.722, 4.354], [3.708, 10.454, 9.086], [4.875, 6.876, 2.805], [3.352, 1.322, 2.475], [9.271, 10.171, 9.154], [9.341, 1.98, 2.52], [2.408, 9.879, 3.169], [7.963, 8.579, 7.608], [6.432, 5.798, 7.603], [10.704, 0.906, 4.139], [5.516, 4.993, 1.524], [2.137, 7.024, 1.597], [0.176, 8.799, 1.115], [8.325, 8.156, 10.478], [2.175, 10.139, 7.271], [8.575, 8.304, 5.283], [0.704, 2.257, 6.378], [10.744, 10.649, 7.37], [8.723, 1.021, 7.612], [2.39, 0.951, 4.894], [6.715, 9.643, 1.049], [8.891, 5.793, 6.644], [6.578, 6.992, 1.112], [0.343, 4.731, 7.207], [0.036, 5.278, 10.079], [7.744, 3.489, 7.334], [10.746, 4.67, 2.5], [8.4, 4.37, 2.83], [8.438, 5.185, 9.21], [4.131, 5.388, 7.851], [9.501, 6.262, 3.741], [7.051, 2.523, 1.314], [5.507, 5.37, 9.75], [5.65, 0.627, 0.107], [9.724, 2.964, 8.995], [8.353, 8.208, 2.515], [4.604, 5.639, 5.173], [1.15, 10.64, 9.372], [0.253, 8.955, 3.468], [4.881, 3.074, 10.796], [2.07, 8.288, 4.849], [2.621, 9.267, 0.28], [2.667, 4.107, 6.142]], "Si": [[6.206, 2.125, 10.838], [2.55, 10.585, 10.212], [7.869, 5.075, 7.682], [4.755, 4.668, 0.138], [1.534, 8.108, 0.563], [10.438, 6.14, 6.96], [8.043, 9.122, 9.162], [3.521, 5.47, 6.354], [8.35, 7.383, 3.958], [1.262, 3.845, 2.646], [9.605, 4.299, 9.931], [8.307, 2.375, 8.377], [0.999, 1.768, 4.862], [5.33, 6.839, 4.362], [5.246, 9.73, 5.541], [3.282, 0.277, 3.716], [8.471, 3.114, 1.781], [7.56, 8.257, 1.078], [1.406, 3.561, 7.014]]}}, "run_times": ["melt and quench on the learned potential PET-MAD-S 1.6, 6 runs (97 to 100 atoms): 2,860 to 4,270 s each on 4 vCPUs (AMD EPYC, Intel Xeon).", "r²SCAN+rVV10 relaxation in VASP, 6 runs (97 to 100 atoms): 281 to 829 s each on 16 vCPUs (AMD EPYC, Intel Xeon).", "r²SCAN response to a field in VASP, 4 runs (97 to 100 atoms): 679 to 1,193 s each on 16 vCPUs (AMD EPYC, Intel Xeon).", "r²SCAN response to a field in VASP (again, by damped steps, as the Born charges had missed their sum rule), 3 runs (100 atoms): 1,005 to 2,899 s each on 16 vCPUs (AMD EPYC, Intel Xeon).", "r²SCAN+rVV10 force constants in VASP, 4 runs (97 to 100 atoms): 400 to 661 s each on 16 vCPUs (AMD EPYC).", "r²SCAN+rVV10 elastic constants in VASP, 6 runs (97 to 100 atoms): 642 to 1,083 s each on 16 vCPUs (AMD EPYC, Intel Xeon).", "HSE06 levels in VASP, 4 runs (97 to 100 atoms): 73 to 115 s each on 16 vCPUs (AMD EPYC, Intel Xeon).", "r²SCAN optical spectrum in VASP, 4 runs (97 to 100 atoms): 381 to 436 s each on 16 vCPUs (AMD EPYC, Intel Xeon)."]}